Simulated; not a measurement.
{"formula": "ZnGaAlO4", "space_group": "Imma", "property": "Seebeck coefficient against doping and temperature", "of": {"carriers": "electrons"}, "method": {"name": "Boltzmann equation at a constant relaxation time, on r²SCAN's bands with spin–orbit coupling", "program": "The DFT code and BoltzTraP2 26.3.1"}, "notes": ["BoltzTraP2 interpolated the bands from 420 k-points that symmetry leaves distinct, and misses further points near the edges by about 4 meV.", "Each mass is that of one parabolic band with as many electrons and the same conductivity or Seebeck coefficient.", "The values without an axis are for grains of all orientations side by side.", "While one sign of carrier conducts, the coefficient depends on how the relaxation time changes with energy, and not on its length. The second set of values has scattering in proportion to the density of states, which in doped crystals missed measurements by more, nearly always falling short, and sometimes had the wrong sign.", "The highest power factor is sought among the dopings of 10¹⁷ to 10²¹ per cm³ that give the coefficient the carriers' own sign, and leave the Fermi level within 0.5 eV of the gap.", "Doping only moves the Fermi level in the static crystal's bands, which is crude at 10²¹ per cm³. Phonon drag and polarons are left out, and whether the crystal can be so doped or so heated isn't calculated.", "The remaining notes are on the crystal's structure and ground state.", "The gap in r²SCAN is typically 20 to 30% too narrow, by our tests."], "caution": "Some of these results are doubtful; see the notes after them.", "values": {"net_doping_per_cm3": [1e+18, 1e+19, 1e+20, 1e+21], "seebeck_coefficient_microvolt_per_K": {"300 K": [-345, -161, -45, null], "600 K": [-435, -242, -87, null], "900 K": [-489, -294, -122, null]}, "seebeck_coefficient_with_scattering_by_density_of_states_microvolt_per_K": {"300 K": [-296, -122, -26, null], "600 K": [-386, -196, -54, null], "900 K": [-438, -244, -82, null]}, "seebeck_coefficient_by_axis_microvolt_per_K": {"a": {"300 K": [-345, -161, -45, null], "600 K": [-435, -242, -86, null], "900 K": [-489, -293, -121, null]}, "b": {"300 K": [-345, -162, -45, null], "600 K": [-436, -243, -87, null], "900 K": [-489, -294, -122, null]}, "c": {"300 K": [-345, -161, -45, null], "600 K": [-435, -242, -86, null], "900 K": [-489, -294, -122, null]}}, "conductivity_over_relaxation_time_1e18_per_ohm_m_s": {"300 K": [0.088, 0.87, 8.0, null], "600 K": [0.085, 0.84, 7.9, null], "900 K": [0.082, 0.82, 7.8, null]}, "conductivity_over_relaxation_time_by_axis_1e18_per_ohm_m_s": {"a": {"300 K": [0.086, 0.85, 7.8, null], "600 K": [0.083, 0.83, 7.7, null], "900 K": [0.081, 0.8, 7.6, null]}, "b": {"300 K": [0.09, 0.89, 8.3, null], "600 K": [0.087, 0.86, 8.2, null], "900 K": [0.085, 0.84, 8.0, null]}, "c": {"300 K": [0.088, 0.87, 8.0, null], "600 K": [0.085, 0.84, 7.9, null], "900 K": [0.082, 0.82, 7.8, null]}}, "fermi_level_above_the_conduction_band_bottom_eV": {"300 K": [-0.04, 0.04, 0.23, null], "600 K": [-0.13, 0.0, 0.23, null], "900 K": [-0.25, -0.06, 0.21, null]}, "conductivity_mass_in_electron_masses": {"300 K": [0.32, 0.32, 0.35, null], "600 K": [0.33, 0.33, 0.36, null], "900 K": [0.34, 0.34, 0.36, null]}, "seebeck_mass_in_electron_masses": {"300 K": [0.31, 0.32, 0.33, null], "600 K": [0.32, 0.32, 0.33, null], "900 K": [0.32, 0.32, 0.33, null]}, "highest_power_factor_over_relaxation_time_1e10_W_per_m_K2_s": {"300 K": 2.3, "600 K": 6.4, "900 K": 12}, "doping_at_that_power_factor_per_cm3": {"300 K": 2e+19, "600 K": 4e+19, "900 K": 8e+19}, "seebeck_coefficient_at_that_power_factor_microvolt_per_K": {"300 K": -130, "600 K": -132, "900 K": -134}, "gap_of_these_bands_eV": 3.92}, "structure": {"cell": {"a": 5.76, "b": 5.835, "c": 8.22}, "sites": [["Zn", "4e", 0, 0.25, 0.6266], ["Ga", "4a", 0, 0, 0], ["Al", "4c", 0.25, 0.25, 0.25], ["O", "8h", 0, 0.0309, 0.2414], ["O", "8i", 0.2298, 0.25, 0.0176]], "relaxed_in": "r²SCAN", "starting_structure": "a calculated one from the Alexandria database"}, "ground_state": {"method": "r²SCAN", "program": "dft", "energy_above_hull_meV_per_atom": 8, "magnetic_order": "none"}, "notes_on_the_results": {"notes": ["The bands have a gap of 3.92 eV, against a gap of 3.93 eV without spin–orbit coupling.", "Within 0.3 eV of their bottom, the conduction bands have minima at Γ (one valley).", "A null Seebeck coefficient at one doping is where the Fermi level would lie over 0.5 eV beyond the gap, which wasn't calculated."], "on_the_method": {"known_error": "In our only tests with gaps over 1 eV in r²SCAN, on three oxides and TiCoSb, whose gaps reach 2.2 eV, it fell short of all 14 measured coefficients, typically by a third."}}, "run_times": {"this_property": ["r²SCAN+SOC single point with band energies, 3 runs (14 atoms, 4×4×4 k-mesh): from 12 s (bands at 58 k-points) to 46 s (bands at 275 k-points) on 16 vCPUs (AMD EPYC), summing to 77 s.", "BoltzTraP2, band interpolation and Boltzmann transport (14 atoms, 12 bands, 420 irreducible k-points): 6 s on 4 vCPUs (AMD EPYC).", "BoltzTraP2, band interpolation and search for valleys (14 atoms, 12 bands, 420 irreducible k-points): 3 s on 4 vCPUs (AMD EPYC).", "Together these used 21 vCPU-minutes."]}}